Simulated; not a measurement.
{"formula": "K2NaAlSb2", "space_group": "Ibam", "property": "Bader charges", "method": {"name": "r²SCAN+rVV10, with Bader's analysis of the density", "program": "our DFT code", "known_error": "In our tests on over 100 crystals, our DFT code's and VASP's mean charges of an element differed by 0.01 e in the median, and by about 0.3 e at most, in perchlorates, where our DFT code's match a calculation with all the electrons."}, "notes": ["A Bader charge is not an oxidation state: in a salt it's usually smaller, and in an alloy it also counts how the atoms share the space.", "Our own script averages the atoms' charges, and gives any maximum of the density on a bond between two like atoms of a non-metal or metalloid to those atoms.", "The values leave out spin–orbit coupling.", "The remaining notes are on the crystal's structure and ground state.", "The gap in r²SCAN+rVV10 is typically 20 to 30% too narrow, by our tests."], "values": {"mean_charges_e": {"K": 0.76, "Na": 0.78, "Al": 1.6, "Sb": -1.95}, "mean_basin_volumes_Å3": {"K": 24.7, "Na": 10.3, "Al": 11.4, "Sb": 60.0}}, "structure": {"cell": {"a": 7.031, "b": 15.71, "c": 6.923}, "sites": [["K", "8j", 0.2335, 0.1714, 0], ["Na", "4a", 0, 0, 0.25], ["Al", "4b", 0.5, 0, 0.25], ["Sb", "8j", 0.2067, 0.4006, 0]], "relaxed_in": "r²SCAN+rVV10", "starting_structure": "a calculated one from the Open Quantum Materials Database"}, "ground_state": {"method": "r²SCAN+rVV10", "program": "our DFT code", "energy_above_hull_meV_per_atom": 0, "magnetic_order": "none"}, "run_times": {"this_property": ["Our DFT code, r²SCAN+rVV10 single point with Bader charges (12 atoms, 120 k-points): 59 s on 4 vCPUs (Intel Xeon)."]}}